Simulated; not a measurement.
{"formula": "C7H15NO3", "space_group": "P2_1", "property": "refractive index and optical absorption", "method": {"name": "r²SCAN+rVV10 by independent particles, moved to HSE06's gap, without excitons, local fields, phonons or spin–orbit coupling", "program": "dft", "known_error": "In our tests on three crystals of molecules or rare-gas atoms the refractive index was 6 to 9% too high, partly because their relaxed cells are denser than the measured ones."}, "notes": ["The onsets rest on HSE06's gap, which is too narrow in such crystals, and leave out excitons, which lower a real edge and so take back much of that error, or reverse it. In our two tests, that gap lay 0.3 and 0.4 eV above the measured edge of absorption.", "Coordinates of k are in the reciprocal axes of the conventional cell.", "The remaining notes are on the crystal's structure and ground state.", "In a crystal of molecules, the gap in r²SCAN+rVV10 was typically 35 to 45% narrower than by G₀W₀ in our tests."], "structure": {"cell": {"a": 7.494, "b": 5.676, "c": 9.286, "beta": 98.31}, "sites": [["C", "2a", 0.0828, 0.0021, 0.1335], ["C", "2a", 0.1783, 0.0259, 0.7133], ["C", "2a", 0.209, 0, 0.4454], ["C", "2a", 0.2724, 0.9055, 0.5983], ["C", "2a", 0.3047, 0.8519, 0.3431], ["C", "2a", 0.303, 0.7056, 0.0964], ["C", "2a", 0.4014, 0.1056, 0.1543], ["H", "2a", 0.0118, 0.3672, 0.8414], ["H", "2a", 0.0603, 0.1679, 0.1869], ["H", "2a", 0.073, 0.0293, 0.0164], ["H", "2a", 0.0627, -0.0258, 0.4194], ["H", "2a", 0.1423, 0.3304, 0.3968], ["H", "2a", 0.2033, 0.5743, 0.1154], ["H", "2a", 0.2452, 0.7157, 0.6004], ["H", "2a", 0.2586, 0.6712, 0.3494], ["H", "2a", 0.2867, 0.7577, -0.0177], ["H", "2a", 0.3876, 0.2505, 0.2281], ["H", "2a", 0.3682, 0.1578, 0.0408], ["H", "2a", 0.4178, 0.9327, 0.6223], ["H", "2a", 0.4508, 0.8588, 0.3747], ["H", "2a", 0.4402, 0.6448, 0.1328], ["H", "2a", 0.4637, 0.5298, 0.8237], ["O", "2a", -0.0095, 0.4941, 0.2945], ["O", "2a", 0.2707, 0.1461, 0.8096], ["O", "2a", 0.2516, 0.2431, 0.4404], ["N", "2a", 0.2708, 0.9188, 0.1833]], "relaxed_in": "r²SCAN+rVV10", "starting_structure": "a measured one from the Crystallography Open Database"}, "values": {"refractive_index_at_long_wavelengths": 1.58, "electronic_permittivity": 2.5, "refractive_index_at_589_nm": 1.59, "refractive_index_at_589_nm_by_polarisation": {"along b": 1.57, "at 24° from c": 1.58, "at 32° from a": 1.62}, "birefringence_at_long_wavelengths": 0.045, "birefringence_at_589_nm": 0.048, "abbe_number": 70, "onset_of_direct_absorption_at_1_per_μm_eV": 6.95, "onset_above_band_gap_eV": 0.09, "onset_of_direct_absorption_at_10_per_μm_eV": 7.65, "direct_absorption_at_589_nm_per_μm": 0, "efficiency_of_an_ideal_solar_cell_0.5_μm_thick_by_direct_absorption_percent": 0.0}, "ground_state": {"method": "r²SCAN+rVV10", "program": "dft", "energy_above_hull_meV_per_atom": 139, "magnetic_order": "none"}, "notes_on_the_results": {"notes": ["Every transition is moved up by 1.35 eV, which makes the least direct gap 6.87 eV, as in HSE06. That is also its band gap, to within 0.02 eV.", "The transition across r²SCAN+rVV10's least direct gap, at the zone-boundary point k = (0.5, 0, 0), is weak: its Kane energy 2|p|²/m is 0.03 eV, as a mean over polarisations. That is summed over the 2 transitions within about 0.03 eV of the lowest. The first transition at that point whose mean Kane energy is 1 eV or more lies 0.80 eV higher.", "Some polarisation reaches 1 per μm at 6.91 eV, and at 7.19 eV all of them do, a spread of 0.28 eV. The first polarisation lies at 3° from a and the last along b, 90° apart.", "Up to 14 eV, the mean ε₂, smoothed by 0.1 eV, has peaks of 2.2 at 7.9 eV and 1.7 at 10.3 eV.", "The remaining notes are on the crystal's structure and ground state.", "Its volume ends 7% smaller and its cell's b ends 7% shorter than in the measured structure from which it began. The calculation leaves out thermal and zero-point expansion."]}, "run_times": {"this_property": ["HSE06 single point with band energies (52 atoms, 18 k-points, bands at 7 k-points): 33 s on 16 vCPUs (AMD EPYC).", "r²SCAN+rVV10 single point with independent-particle optics (52 atoms, 48 k-points, 180 bands, k·p interpolation between the k-points): 34 s on 16 vCPUs (AMD EPYC).", "r²SCAN+rVV10 single point with independent-particle optics (52 atoms, 48 k-points, 1 k-point for the optics, 82 empty bands): 24 s on 16 vCPUs (AMD EPYC).", "Together these used 24 vCPU-minutes."]}}